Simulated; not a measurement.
{"formula": "Y3Al4Sn2", "space_group": "C2/m", "property": "relaxed structure and formation energy", "method": {"name": "r²SCAN", "program": "dft", "known_error": "On alloys and other crystals with few anions or none in our tests, it missed measured formation enthalpies by 0.05 eV per atom and volumes by 1.5% on average. Its competing phases and elements may have used any of our builds. Put on one zero, their energies agreed within 0.13 meV per atom in nine of ten, but about one magnetic run in fifty ended in another state."}, "notes": ["The values with spin–orbit coupling rest on a further run, with no atom moved. All the others leave it out.", "The hull is built from a list of measured and predicted phases of these elements, in the same method. Most of those were relaxed by a learned potential and then loosely by DFT, which in a few left the potential's cell as it was.", "In our tests the cohesive energies of 22 transition metals missed by 0.4 eV per atom on average, and a compound carries its elements' errors in proportion.", "The states at the Fermi level are averaged over about 0.1 eV.", "A label such as Y1 counts that element's sites, in the structure's order.", "The formation energy is relative to hcp Y (ferromagnetic in r²SCAN, unlike the real metal; the moments lower that metal by about 40 meV per Y atom), fcc Al and grey Sn.", "Our list of phases has no other structure of this formula, so none was compared.", "r²SCAN puts grey tin, the reference for Sn, about 0.1 eV per atom too far below white tin, the metal (against the real difference in Mehl et al., arXiv:2010.07168). So a metal's formation energy can be about 0.1 eV too high for each Sn atom, as our fit to measured intermetallics also finds, with a wide scatter. That changes its energy above the hull only where elemental Sn is a competing phase."], "structure": {"cell": {"a": 11.267, "b": 4.435, "c": 8.698, "beta": 105.63}, "sites": [["Y", "2a", 0, 0, 0], ["Y", "4i", 0.3357, 0, 0.3299], ["Al", "4i", 0.0435, 0, 0.3846], ["Al", "4i", 0.2659, 0, 0.9443], ["Sn", "4i", 0.3823, 0, 0.7196]], "relaxed_in": "r²SCAN", "before_relaxation": {"source": "a guess, made by putting other elements into a known structure and scaling its cell", "space_group": "C2/m", "cell": {"a": 11.644, "b": 4.205, "c": 8.585, "beta": 96.99}, "sites": [["Y", "2a", 0, 0, 0], ["Y", "4i", 0.333, 0, 0.3353], ["Al", "4i", 0.0541, 0, 0.3844], ["Al", "4i", 0.2769, 0, 0.9404], ["Sn", "4i", 0.3889, 0, 0.7225]]}}, "values": {"formation_energy_eV_per_atom": -0.518, "energy_above_hull_meV_per_atom": 83, "cohesive_energy_eV_per_atom": 4.21, "band_gap_eV": 0.0, "states_at_fermi_level_per_eV_per_atom": 0.34, "unenhanced_sommerfeld_coefficient_mJ_per_K2_per_mol_of_atoms": 0.79, "density_g_per_cm3": 4.86, "volume_Å3_per_atom": 23.25, "magnetic_order": "none", "formation_energy_with_spin_orbit_eV_per_atom": -0.519, "band_gap_with_spin_orbit_eV": 0.0, "states_at_fermi_level_with_spin_orbit_per_eV_per_atom": 0.34, "dimensions_of_bonding": 3, "is_polar": false, "nearest_neighbours_Å": {"Al–Al": 2.46, "Al–Sn": 2.62, "Y–Al": 3.16}, "neighbours": {"Y1": "8 Al (2 at 3.16, 2 at 3.25 and 4 at 3.38 Å) and 4 Sn at 3.30 Å", "Y2": "8 Al at 3.17 to 3.45 Å and 4 Sn (2 at 3.25, 1 at 3.29 and 1 at 3.32 Å)", "Al1": "1 Al at 2.46 Å, 2 Sn at 2.62 Å and 6 Y at 3.17 to 3.45 Å", "Al2": "2 Al at 2.48 Å, 1 Sn at 2.63 Å and 6 Y (1 at 3.16, 3 at 3.23 and 2 at 3.38 Å)", "Sn": "3 Al (2 at 2.62 and 1 at 2.63 Å) and 6 Y at 3.25 to 3.32 Å"}, "lowest_mixture_of_other_formulas": [{"formula": "YAl3", "space_group": "P6_3/mmc", "share_of_atoms": 0.593, "formation_energy_eV_per_atom": -0.468, "structure_is_from": "the Materials Project"}, {"formula": "YSn", "space_group": "Cmcm", "share_of_atoms": 0.296, "formation_energy_eV_per_atom": -0.853, "structure_is_by_analogy": true}, {"formula": "YSn2", "space_group": "Cmcm", "share_of_atoms": 0.111, "formation_energy_eV_per_atom": -0.639, "structure_is_from": "the Materials Project"}], "energy_above_that_mixture_meV_per_atom": 83}, "notes_on_the_results": {"notes": ["DFT reaches this structure both by itself and after a learned potential has taken the relaxation's first steps. No distortion of lower symmetry was looked for, except any that an order of spins or orbitals brings, so the crystal may be unstable against one.", "No lower state came from starting with parallel spins."]}, "run_times": {"relaxation_and_ground_state": ["The learned potential PET-MAD, first guess at the structure, which DFT may not use (9 atoms): 13 s on 4 vCPUs (AMD EPYC).", "r²SCAN single point, 3 runs (9 atoms): from 8 s (180 k-points, light settings) to 13 s (50 k-points, spin-polarised) on 4 vCPUs (AMD EPYC), summing to 33 s.", "r²SCAN single point, 3 runs (9 atoms): from 7 s (180 k-points, spin-polarised, light settings) to 9 s (480 k-points) on 16 vCPUs (AMD EPYC), summing to 23 s.", "r²SCAN relaxation, 2 runs (9 atoms): 6 s (80 k-points, 6 steps) and 13 s (192 k-points, 7 steps) on 16 vCPUs (AMD EPYC).", "r²SCAN relaxation (9 atoms, 72 k-points, 4 steps): 10 s on 4 vCPUs (AMD EPYC).", "r²SCAN single point with band energies (9 atoms, 240 k-points, bands at 264 k-points): 13 s on 16 vCPUs (AMD EPYC).", "r²SCAN single point with density of states (9 atoms, 108 k-points, 864-point k-mesh for the density of states): 12 s on 16 vCPUs (AMD EPYC).", "r²SCAN+SOC single point with density of states (9 atoms, 108 k-points, 864-point k-mesh for the density of states): 26 s on 16 vCPUs (AMD EPYC).", "Together these used 29 vCPU-minutes."]}}